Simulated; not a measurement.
{"material": "amorphous SiO₂/largely crystalline HfO₂ with an oxide layer of 75% Ti and 25% Sn", "family": "dipole layers between amorphous silica and largely crystalline hafnia", "design": {"dopant": "Sn", "codopant": "Ti", "share": 75}, "added_cations_1e14_per_cm2": {"Sn": 1.81, "Ti": 5.44}, "method": "Learned potentials made this structure. NEP89 quenched the two films, and PET-MAD relaxed them, and then, with every mass set to 25 u, melted the middle of the stack at 5000 K, held it at 3200 K for 4.5 ps, cooled it to 1400 K in 9 ps and then to 100 K, and relaxed it. r²SCAN at 500 eV (PAW, Γ point, dipole correction) then relaxed it for up to 12 steps, towards 0.12 eV/Å. Atoms tagged 0 stayed where the potentials put them, and those tagged 2 moved as one body. The undoped stacks' and crystalline oxides' values were calculated beforehand in the DFT code, with the same PAW files. A threshold shift is the vacuum step of a blank, which is the same stack with a layer of HfO₂, less this stack's.", "check_against_measurements": "This method missed its check: for six elements, differences between mean shifts were 0.32 V off, where 0.25 was allowed and predicting no change gives 0.44. That supports a large change's direction, and not its size. The other quantities are unchecked. No measured shift was compared for Sn. Measured with Ti alone, in other stacks: about +0.25 V for 1 nm of its oxide (Maeng et al., Applied Physics Letters 96, 082905, 2010).", "limits": "There is no silicon channel, gate metal or fixed charge, and the layer was put at the interface by hand. The potentials have no explicit long-range electrostatics. PET-MAD's energies favour large dipoles more than r²SCAN's do, so it probably exaggerates differences between layers. The slab's free faces can set its gap. The melt's height is fixed by an assumed volume for each oxide, which the added thickness mostly repeats.", "note": "This is one small glass. Its step scatters from glass to glass by 0.6 to 1.2 V, depending on the layer, so only the mean of many is a prediction. A state's shares are as the DFT code divides it among the atoms, and another division would give other shares.", "zero_of_the_shifts": "The blank only adds HfO₂ to HfO₂, which should shift nothing, yet its vacuum step lies 0.26 ± 0.05 V from that of the stack with no layer, for an unknown cause. So the zero of these shifts is unsure by about that much, and those from the blank were mostly more negative than the measured ones. This layer's mean shift is negative from the blank and positive from the stack with no layer, so the calculation doesn't show which way it moves a threshold.", "threshold_shift_of_all_cells_V": {"mean": -0.15, "standard_error": 0.065, "cells": 123, "mean_from_the_stack_with_no_layer": 0.126}, "r2SCAN": {"vacuum_step_hafnia_less_silica_eV": -1.94, "slab_gap_eV": 2.782, "highest_filled_state_shares": {"O": 0.95, "Si": 0.03, "Hf": 0.0, "Ti": 0.02, "Sn": 0.0}, "lowest_empty_state_shares": {"O": 0.52, "Si": 0.05, "Hf": 0.01, "Ti": 0.05, "Sn": 0.37}, "threshold_shift_V": 0.083, "largest_force_left_eV_per_angstrom": 0.079, "dopants": {"Sn": {"effective_coordination_number": 3.95, "oxygen_bond_angstrom": 1.951, "share_of_its_oxygens_on_Si": 0.71, "share_of_its_oxygens_on_Hf": 0.0}, "Ti": {"effective_coordination_number": 4.24, "oxygen_bond_angstrom": 1.863, "share_of_its_oxygens_on_Si": 0.32, "share_of_its_oxygens_on_Hf": 0.64}}, "Si_O_Si_bridges": 38, "oxygens_on_one_Si": 20, "O_O_bonds": 0}, "structure_from_the_learned_potentials": {"cell_angstrom": [10.5, 10.5, 29.0], "elements": "O O Si O Si O O O O O Si Si O O O O O O O Si O O Si O O O O O Si O O O O Si O Si O Si O O Si O O O Si O O O Si O Si Si Si Si Si O O O O O O O O O Si Si Si Si O Si O Si Hf O O O Hf Hf O O O O O O Hf Hf O O O O O O O O O O O O O O O Hf Hf O O Hf Hf O O Hf Hf O O O Hf O O Hf Hf Hf O Hf O O O O O Hf O O Hf Hf O Hf O O O O Hf Hf O O Hf Hf O O O O Ti Ti O O O O O O O O Ti Ti O Ti Sn O O O Sn Ti", "tags": "000100110111100000111011001101010000010101100100101111111100111110000000112212212121222121111221222222112111122221221122112121122211211112121112111111111111111111111111", "positions_angstrom": [[3.497, 2.172, 6.279], [4.709, 10.22, 8.606], [0.591, 2.062, 8.641], [7.558, 2.652, 9.481], [2.102, 1.363, 6.289], [1.678, 7.81, 5.182], [0.683, 1.947, 10.24], [5.695, 1.018, 17.62], [9.574, 1.588, 8.298], [8.181, 0.217, 10.497], [6.839, 4.071, 9.793], [5.286, 1.033, 15.926], [5.476, 3.834, 10.7], [1.025, 2.388, 5.624], [9.637, 4.157, 6.372], [4.038, 8.484, 5.834], [7.383, 0.137, 8.248], [5.687, 0.768, 6.439], [5.304, 8.434, 10.412], [4.793, 4.996, 11.648], [8.538, 5.408, 16.256], [10.448, 8.305, 8.914], [4.571, 1.034, 9.604], [9.958, 6.332, 10.468], [1.365, 6.654, 7.562], [8.922, 6.267, 7.993], [7.972, 8.071, 9.55], [2.463, 7.924, 9.816], [2.509, 8.99, 5.94], [10.391, 8.366, 12.302], [2.26, 10.498, 5.414], [3.114, 1.249, 10.183], [4.19, 7.248, 8.21], [8.236, 1.189, 9.116], [9.948, 6.637, 5.647], [6.011, 10.142, 7.581], [7.526, 5.428, 5.952], [4.075, 7.51, 9.819], [5.747, 3.474, 6.354], [4.681, 5.681, 20.026], [4.978, 2.168, 6.894], [7.9, 2.407, 12.65], [5.755, 10.0, 15.561], [4.911, 2.234, 8.537], [9.001, 5.64, 6.501], [7.639, 5.146, 10.714], [5.216, 6.1, 6.314], [1.629, 1.094, 7.838], [1.854, 1.312, 11.162], [0.963, 3.523, 8.001], [1.479, 7.76, 15.1], [9.315, 7.191, 9.256], [7.183, 9.83, 14.724], [2.298, 3.742, 13.125], [7.445, 5.997, 12.108], [4.132, 6.124, 10.694], [2.029, 2.323, 12.383], [1.596, 10.317, 11.685], [6.573, 4.87, 8.407], [2.074, 9.091, 7.492], [6.832, 10.028, 13.111], [5.519, 0.884, 10.941], [7.936, 8.488, 15.124], [4.574, 4.802, 16.845], [0.748, 9.593, 12.868], [6.244, 4.941, 6.8], [4.938, 7.596, 6.842], [1.471, 7.997, 8.487], [6.199, 8.6, 7.114], [1.042, 6.544, 5.963], [1.518, 5.007, 5.679], [0.704, 3.779, 6.399], [7.593, 7.163, 16.559], [0.992, 0.447, 20.124], [6.319, 6.529, 22.003], [9.819, 4.006, 21.814], [6.193, 1.977, 19.652], [8.069, 5.414, 22.296], [8.065, 9.293, 23.749], [9.852, 5.702, 18.489], [6.319, 4.005, 21.812], [7.852, 0.408, 20.091], [2.818, 6.528, 22.005], [5.956, 5.591, 12.624], [4.568, 5.415, 22.295], [1.067, 0.166, 22.281], [8.072, 6.854, 23.816], [8.167, 8.194, 20.187], [9.818, 1.286, 21.995], [5.716, 7.081, 15.903], [2.756, 5.595, 18.357], [9.723, 3.21, 18.245], [8.007, 2.863, 19.974], [4.566, 9.294, 23.753], [4.568, 6.853, 23.818], [6.582, 8.845, 18.209], [6.316, 9.257, 21.8], [4.567, 4.04, 23.764], [9.819, 6.531, 21.994], [4.566, 1.598, 23.81], [9.819, 9.26, 21.798], [6.319, 8.004, 23.386], [8.097, 4.47, 18.618], [4.628, 8.238, 19.994], [2.818, 9.255, 21.799], [0.978, 4.439, 18.573], [6.384, 7.155, 19.909], [1.08, 2.893, 19.916], [9.879, 3.327, 14.655], [1.067, 5.414, 22.294], [9.819, 8.002, 23.38], [1.069, 4.04, 23.766], [1.068, 1.598, 23.812], [4.695, 0.411, 20.095], [2.818, 8.003, 23.386], [2.817, 1.281, 21.994], [7.479, 7.625, 11.974], [0.922, 9.891, 17.868], [9.818, 2.747, 23.393], [6.318, 2.747, 23.392], [8.069, 0.617, 15.213], [9.778, 1.796, 19.711], [8.067, 4.04, 23.768], [3.744, 4.26, 12.604], [2.816, 4.004, 21.81], [2.76, 3.019, 18.01], [1.064, 1.149, 16.685], [4.566, 0.165, 22.28], [1.063, 6.853, 23.816], [6.318, 1.281, 21.997], [4.659, 9.649, 18.467], [2.707, 1.637, 19.712], [8.068, 1.598, 23.814], [2.884, 7.103, 19.666], [2.824, 6.866, 15.283], [3.7, 7.936, 17.78], [1.168, 8.237, 19.288], [1.067, 9.293, 23.752], [10.432, 6.386, 12.368], [8.068, 0.168, 22.28], [1.088, 8.602, 16.418], [8.013, 5.651, 20.263], [9.961, 7.17, 19.762], [2.818, 2.747, 23.39], [8.719, 5.66, 13.071], [1.123, 5.845, 20.23], [3.689, 1.205, 16.023], [10.422, 0.28, 13.585], [2.29, 2.344, 16.236], [8.196, 9.497, 18.839], [9.606, 0.257, 18.324], [6.213, 3.623, 18.416], [0.865, 4.514, 16.535], [6.836, 6.221, 18.212], [0.294, 6.673, 14.642], [2.37, 3.312, 14.68], [1.199, 4.874, 12.768], [5.689, 1.925, 14.588], [4.36, 4.321, 18.568], [7.11, 8.979, 10.808], [2.821, 0.045, 18.375], [4.124, 6.566, 16.495], [9.162, 1.678, 13.978], [4.38, 2.87, 19.908], [1.755, 8.86, 13.93], [9.218, 8.21, 17.948], [6.247, 1.398, 12.697], [10.114, 4.954, 15.365]]}, "structure_after_r2SCAN": {"cell_angstrom": [10.5, 10.5, 29.0], "elements": "O O Si O Si O O O O O Si Si O O O O O O O Si O O Si O O O O O Si O O O O Si O Si O Si O O Si O O O Si O O O Si O Si Si Si Si Si O O O O O O O O O Si Si Si Si O Si O Si Hf O O O Hf Hf O O O O O O Hf Hf O O O O O O O O O O O O O O O Hf Hf O O Hf Hf O O Hf Hf O O O Hf O O Hf Hf Hf O Hf O O O O O Hf O O Hf Hf O Hf O O O O Hf Hf O O Hf Hf O O O O Ti Ti O O O O O O O O Ti Ti O Ti Sn O O O Sn Ti", "tags": "000100110111100000111011001101010000010101100100101111111100111110000000112212212121222121111221222222112111122221221122112121122211211112121112111111111111111111111111", "positions_angstrom": [[3.497, 2.172, 6.279], [4.709, 10.22, 8.606], [0.591, 2.062, 8.641], [7.565, 2.656, 9.472], [2.102, 1.363, 6.289], [1.678, 7.81, 5.182], [0.665, 2.007, 10.239], [5.617, 1.164, 17.317], [9.574, 1.588, 8.298], [8.171, 0.258, 10.505], [6.856, 4.07, 9.782], [5.28, 1.07, 15.633], [5.527, 3.788, 10.741], [1.025, 2.388, 5.624], [9.637, 4.157, 6.372], [4.038, 8.484, 5.834], [7.383, 0.137, 8.248], [5.687, 0.768, 6.439], [5.295, 8.431, 10.417], [4.832, 4.987, 11.646], [8.32, 5.478, 15.97], [10.448, 8.305, 8.914], [4.549, 1.044, 9.571], [9.914, 6.297, 10.388], [1.365, 6.654, 7.562], [8.922, 6.267, 7.993], [7.962, 8.112, 9.537], [2.464, 7.89, 9.819], [2.509, 8.99, 5.94], [10.441, 8.432, 12.017], [2.26, 10.498, 5.414], [3.143, 1.455, 10.169], [4.19, 7.248, 8.21], [8.236, 1.189, 9.116], [9.948, 6.637, 5.647], [6.011, 10.142, 7.581], [7.526, 5.428, 5.952], [4.084, 7.494, 9.816], [5.747, 3.474, 6.354], [4.509, 5.876, 19.684], [4.978, 2.168, 6.894], [7.967, 2.537, 12.518], [5.834, 10.064, 15.314], [4.911, 2.234, 8.537], [9.001, 5.64, 6.501], [7.642, 5.158, 10.692], [5.216, 6.1, 6.314], [1.629, 1.094, 7.838], [1.873, 1.414, 11.129], [0.963, 3.523, 8.001], [1.381, 7.863, 14.883], [9.288, 7.222, 9.221], [7.253, 9.914, 14.479], [2.289, 3.823, 13.078], [7.468, 6.001, 12.083], [4.189, 6.093, 10.663], [1.98, 2.383, 12.394], [1.702, 10.38, 11.544], [6.573, 4.87, 8.407], [2.074, 9.091, 7.492], [6.9, 10.117, 12.884], [5.502, 0.816, 10.868], [8.001, 8.564, 14.84], [4.441, 5.001, 16.544], [0.757, 9.656, 12.636], [6.244, 4.941, 6.8], [4.938, 7.596, 6.842], [1.471, 7.997, 8.487], [6.199, 8.6, 7.114], [1.042, 6.544, 5.963], [1.518, 5.007, 5.679], [0.704, 3.779, 6.399], [7.492, 7.276, 16.249], [0.796, 0.634, 19.772], [6.12, 6.74, 21.647], [9.62, 4.217, 21.457], [6.02, 2.157, 19.324], [7.87, 5.624, 21.939], [7.866, 9.504, 23.393], [9.631, 5.858, 18.18], [6.12, 4.215, 21.455], [7.665, 0.612, 19.746], [2.62, 6.739, 21.648], [5.997, 5.57, 12.628], [4.369, 5.625, 21.939], [0.868, 0.377, 21.925], [7.873, 7.065, 23.459], [7.972, 8.407, 19.879], [9.619, 1.496, 21.639], [5.642, 7.267, 15.501], [2.582, 5.68, 18.096], [9.53, 3.362, 17.866], [7.835, 3.058, 19.637], [4.367, 9.505, 23.397], [4.37, 7.064, 23.462], [6.349, 9.015, 17.969], [6.117, 9.468, 21.443], [4.368, 4.251, 23.408], [9.62, 6.742, 21.637], [4.368, 1.809, 23.454], [9.62, 9.471, 21.441], [6.12, 8.214, 23.029], [7.897, 4.642, 18.266], [4.384, 8.43, 19.68], [2.62, 9.465, 21.443], [0.762, 4.627, 18.196], [6.174, 7.367, 19.562], [0.89, 3.076, 19.549], [9.935, 3.391, 14.503], [0.869, 5.625, 21.938], [9.62, 8.212, 23.024], [0.87, 4.251, 23.41], [0.869, 1.808, 23.456], [4.5, 0.602, 19.75], [2.62, 8.214, 23.03], [2.619, 1.492, 21.637], [7.49, 7.623, 11.959], [0.729, 10.033, 17.566], [9.62, 2.958, 23.037], [6.119, 2.958, 23.035], [8.103, 0.706, 15.016], [9.586, 1.975, 19.346], [7.868, 4.251, 23.411], [3.757, 4.282, 12.588], [2.618, 4.215, 21.454], [2.589, 3.1, 17.633], [0.88, 1.173, 16.261], [4.368, 0.376, 21.923], [0.865, 7.064, 23.459], [6.119, 1.492, 21.641], [4.439, 9.82, 18.145], [2.512, 1.827, 19.388], [7.869, 1.809, 23.457], [2.68, 7.256, 19.321], [2.706, 6.934, 14.991], [3.555, 8.067, 17.439], [0.966, 8.397, 18.973], [0.868, 9.504, 23.396], [10.466, 6.468, 12.23], [7.869, 0.378, 21.924], [0.967, 8.664, 16.208], [7.817, 5.866, 19.908], [9.736, 7.332, 19.434], [2.619, 2.958, 23.033], [8.775, 5.671, 13.02], [0.909, 6.029, 19.878], [3.662, 1.032, 15.691], [10.362, 0.326, 13.279], [2.29, 2.204, 15.974], [7.979, 9.674, 18.524], [9.419, 0.394, 18.006], [6.022, 3.791, 18.102], [0.639, 4.956, 16.229], [6.626, 6.408, 17.878], [0.159, 6.868, 14.388], [2.343, 3.431, 14.651], [1.224, 4.973, 12.696], [5.656, 1.991, 14.327], [4.175, 4.496, 18.257], [7.088, 9.001, 10.81], [2.614, 0.236, 18.049], [4.077, 6.749, 16.142], [9.232, 1.763, 13.819], [4.189, 3.055, 19.576], [1.721, 8.976, 13.755], [8.967, 8.338, 17.619], [6.338, 1.511, 12.472], [9.901, 5.122, 15.018]]}, "run_times": ["melt and quench of 2 cells with the learned potential PET-MAD, 64 runs (168 atoms): 2,200 to 5,316 s each on 4 vCPUs (AMD EPYC, Intel Xeon).", "r²SCAN relaxation, 128 runs (168 atoms): 105 to 1,274 s each on 16 vCPUs (AMD EPYC, Intel Xeon).", "HSE06 single point, 4 runs (168 atoms): 670 to 1,073 s each on 16 vCPUs (AMD EPYC, Intel Xeon)."]}